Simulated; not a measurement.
{"formula": "Pt5Cu2Au", "space_group": "Pbam", "property": "orbital make-up of the electronic states", "method": {"name": "r²SCAN, with Löwdin's projections of the states", "program": "our DFT code", "known_error": "In our tests on 61 crystals, our DFT code and VASP agreed within 0.05 eV on a centre and 1 point on a share nine times in ten, but another choice of orbitals often changes a share by 10 to 60% of itself, and typically moves a centre by 0.1 eV, or by 0.3 for an early metal's d and 0.7 for a metal's p."}, "notes": ["Our DFT code projects the states on free atoms' orbitals, made orthogonal by Löwdin's method, and our own script averages over energy, so counts and shares are approximate.", "A shell's centre is the mean energy of the middle 80% of its filled states, over all its element's atoms, and its marks are the means around their 10% and 90% points. Its count includes its share of the bonds, so a formally empty shell has one too.", "Energies are from the Fermi level, and states are counted down to −12 eV. A shell may have gaps between its marks, so its centre is a mean and needn't be a level. Weight in a distant band can pull a mark far out, and the centre too.", "Densities of states are of both spins, and are converged to about 5%, except beside narrow peaks and in dips. Those at the Fermi level are averaged over about 0.1 eV, so beside a steep edge they take in its tail.", "The rest of the states lies in shells that aren't named, such as most elements' outer s, or in no orbital, as between the atoms. Most metals' empty p shells aren't projected on, so their neighbours' counts and shares take in part of that weight.", "These states are calculated without spin–orbit coupling, which would split Au 5d and Pt 5d."], "structure": {"cell": {"a": 5.496, "b": 10.966, "c": 3.903}, "sites": [["Pt", "2a", 0, 0, 0], ["Pt", "4g", 0.0125, 0.2475, 0], ["Pt", "4h", 0.2411, 0.871, 0.5], ["Cu", "4h", 0.2451, 0.6245, 0.5], ["Au", "2c", 0, 0.5, 0]], "relaxed_in": "r²SCAN", "starting_structure": "a calculated one from the Alexandria database"}, "values": {"filled_shells": {"Pt 5d": {"electrons_per_atom": 9.0, "centre_eV": -3.23, "lower_mark_eV": -5.9, "upper_mark_eV": -0.7}, "Cu 3d": {"electrons_per_atom": 9.8, "centre_eV": -2.28, "lower_mark_eV": -4.1, "upper_mark_eV": -0.9}, "Au 5d": {"electrons_per_atom": 9.6, "centre_eV": -4.72, "lower_mark_eV": -6.4, "upper_mark_eV": -1.8}}, "states_at_the_fermi_level_per_eV_per_atom": 0.91, "mean_states_per_eV_per_atom_in_ranges_from_the_fermi_level": {"−1.5 to 0 eV": 1.39, "−0.3 to 0 eV": 0.85, "0 to 0.3 eV": 0.73, "0 to 1.5 eV": 0.4}, "shares_at_the_fermi_level_percent": {"Pt 5d": 72, "Cu 3d": 8, "Au 5d": 6, "the rest": 14}, "states_at_the_fermi_level_per_eV_per_atom_of_its_element": {"Pt 5d": 1.05, "Cu 3d": 0.28, "Au 5d": 0.42}}, "ground_state": {"method": "r²SCAN", "program": "our DFT code", "energy_above_hull_meV_per_atom": 44, "magnetic_order": "none"}, "notes_on_the_results": {"notes": ["Within 1.5 eV of the Fermi level the density of states, per eV and atom and averaged over about 0.1 eV, is highest (2.26) at −0.85 eV. Within 1.5 eV of the Fermi level it is lowest (0.14) at the upper end of that range."]}, "run_times": {"this_property": ["Our DFT code, r²SCAN single point with density of states (16 atoms, 252 k-points, 1,224-point k-mesh for the density of states): 1.9 min on 16 vCPUs (Intel Xeon)."]}}